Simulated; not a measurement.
{"formula": "Sr3GeP4", "space_group": "Pnma", "property": "orbital make-up of the electronic states", "method": {"name": "r²SCAN+rVV10, with Löwdin's projections of the states", "program": "our DFT code", "known_error": "In our tests on 61 crystals, our DFT code and VASP agreed within 0.05 eV on a centre and 1 point on a share nine times in ten, but another choice of orbitals often changes a share by 10 to 60% of itself, and typically moves a centre by 0.1 eV, or by 0.3 for an early metal's d and 0.7 for a metal's p."}, "notes": ["Our DFT code projects the states on free atoms' orbitals, made orthogonal by Löwdin's method, and our own script averages over energy, so counts and shares are approximate.", "A shell's centre is the mean energy of the middle 80% of its filled states, over all its element's atoms, and its marks are the means around their 10% and 90% points. Its count includes its share of the bonds, so a formally empty shell has one too.", "Energies are from the valence-band top, and states are counted down to −17 eV. A shell may have gaps between its marks, so its centre is a mean and needn't be a level. Weight in a distant band can pull a mark far out, and the centre too.", "The shares of the highest filled and the lowest empty state are means over any states that are degenerate with them. Those within 0.3 eV can differ, since a flatter band nearby can outweigh that state.", "The rest of the states lies in shells that aren't named, such as most elements' outer s, or in no orbital, as between the atoms. Most metals' empty p shells aren't projected on, so their neighbours' counts and shares take in part of that weight.", "The empty d shell of Sr is projected on for the shares, and not for the counts.", "The d shell of Sr is wide enough to take in part of the neighbours' states, so its weight in the filled states can be too high."], "caution": "The crystal's structure or ground state is in some doubt; see the notes after the results.", "values": {"filled_shells": {"Ge 4s": {"electrons_per_atom": 1.3, "centre_eV": -9.61, "lower_mark_eV": -12.5, "upper_mark_eV": -4.7}, "Ge 4p": {"electrons_per_atom": 2.5, "centre_eV": null, "lower_mark_eV": null, "upper_mark_eV": -2.0}, "P 3p": {"electrons_per_atom": 4.2, "centre_eV": -2.12, "lower_mark_eV": -5.3, "upper_mark_eV": -0.5}}, "shares_within_0.3_eV_of_the_valence_band_top_percent": {"P 3p": 76, "Sr 4d": 18, "Ge 4p": 2, "the rest": 4}, "shares_within_0.3_eV_of_the_conduction_band_bottom_percent": {"P 3p": 38, "Ge 4s": 21, "Sr 4d": 17, "Ge 4p": 11, "the rest": 14}, "shares_of_the_highest_filled_state_percent": {"P 3p": 77, "Sr 4d": 16, "Ge 4p": 3, "the rest": 4}, "shares_of_the_lowest_empty_state_percent": {"P 3p": 38, "Ge 4s": 26, "Sr 4d": 13, "Ge 4p": 9, "the rest": 15}}, "structure": {"cell": {"a": 8.114, "b": 10.301, "c": 9.528}, "sites": [["Sr", "4c", 0.1626, 0.25, 0.0862], ["Sr", "8d", 0.0461, 0.5493, 0.3116], ["Ge", "4c", 0.2692, 0.25, 0.5469], ["P", "4c", 0.0408, 0.25, 0.4022], ["P", "4c", 0.1975, 0.25, 0.776], ["P", "8d", 0.1235, 0.5406, 0.9669]], "relaxed_in": "r²SCAN+rVV10", "starting_structure": "a calculated one from the Alexandria database"}, "ground_state": {"method": "r²SCAN+rVV10", "program": "our DFT code", "energy_above_hull_meV_per_atom": 75, "magnetic_order": "none"}, "notes_on_the_results": {"notes": ["Part of Ge 4p lies far down, among the s bands, which pull its lower mark down to −9.9 eV, and can pull its centre too, which comes out at −5.10 eV, so neither is given as a value.", "The remaining notes are on the crystal's structure and ground state.", "At its size, the gap in r²SCAN+rVV10 is typically 20 to 40% too narrow, by our tests, and can be under half the real one."]}, "run_times": {"this_property": ["Our DFT code, r²SCAN+rVV10 single point with density of states, 2 runs (32 atoms, 36 k-points, 252-point k-mesh for the density of states): 1.7 to 1.8 min each on 16 vCPUs (AMD EPYC).", "Of these, the runs added for the analysis of the shells (methods run: r²SCAN+rVV10) used 29 vCPU-minutes.", "Of these, the runs added for the analysis of the band edges (methods run: r²SCAN+rVV10) used 28 vCPU-minutes.", "A calculation may also rest on runs that weren't added for it."]}}